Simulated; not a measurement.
{"formula": "Rh3Au2Bi8", "space_group": "Cmmm", "property": "optical response and colour of a metal", "method": {"name": "r²SCAN+rVV10", "program": "dft", "known_error": "In our tests on 21 metals, its reflectance near 633 nm missed the measured one by 4 percentage points in the median, but by 19 to 28 in copper, TiN and AuAl₂, and in an earlier test by 38 in VN."}, "notes": ["The spectrum is that of independent particles, without local fields or spin–orbit coupling. The free electrons' damping isn't calculated, but taken as 0.1 eV. The transitions between bands are smeared by 0.1 eV, and their lifetimes, which would smooth peaks and dips, are left out.", "A reflectance is a flat surface's at normal incidence, and the colour is that of its mirror reflection in daylight. They and ε are means over polarisations. The film is free-standing and has that mean ε, and the sunlight is AM1.5G. The sphere is far smaller than the wavelength, and a value for a range is a mean over photon energy.", "The lowest plasmon is taken as the first energy at which ε₁ rises through zero with an ε₂ under 2, or under 5 if that zero is sharp. The strongest peak of energy loss can lie far higher. Over 8 eV ε₁ often grazes zero, so the plasmon can be many eV wide, and another zero could have counted. Its energy hasn't been tested against measurement."], "structure": {"cell": {"a": 9.625, "b": 14.05, "c": 4.799}, "sites": [["Rh", "2a", 0, 0, 0], ["Rh", "4h", 0.2542, 0, 0.5], ["Au", "4i", 0, 0.2544, 0], ["Bi", "4j", 0, 0.1175, 0.5], ["Bi", "4j", 0, 0.3832, 0.5], ["Bi", "8p", 0.2472, 0.1162, 0]], "relaxed_in": "r²SCAN+rVV10", "starting_structure": "a calculated one from the Alexandria database"}, "values": {"unscreened_plasma_energy_of_free_electrons_eV": 4.1, "least_unscreened_plasma_energy_over_polarisations_eV": 3.77, "polarisation_of_plasmon_and_onset": "along c", "lowest_plasmon_eV": 14.25, "interband_onset_eV": null, "reflectance_percent": {"450 nm": 56, "550 nm": 58, "633 nm": 60, "650 nm": 61}, "permittivity_at_633_nm": {"ε1": -4.4, "ε2": 24}, "interband_ε2": {"0.5 eV": 107, "0.75 eV": 46, "1 eV": 33, "1.25 eV": 28, "1.5 eV": 30, "2 eV": 23, "3 eV": 17, "5 eV": 8.0}, "plasmonic_quality_−ε1/ε2_at_633_nm": 0.19, "colour_CIELAB": {"L*": 81, "a*": 1, "b*": 2, "C*": 2}, "sunlight_absorbed_by_an_opaque_piece_percent": 37, "daylight_through_a_10_nm_film_percent": 20, "width_of_hyperbolic_range_eV": 0.0, "absorption_of_a_small_sphere_in_water_um2_per_um3": {"400 to 700 nm": 13, "700 to 1350 nm": 4.6}, "mean_interband_ε2_from_800_to_2500_nm": 42}, "ground_state": {"method": "r²SCAN+rVV10", "program": "dft", "energy_above_hull_meV_per_atom": 141, "magnetic_order": "none"}, "notes_on_the_results": {"notes": ["The free electrons' plasma energy is 4.10 eV (4.2 along a, 3.8 along b and 4.4 along c). The plasmon is given for light polarised along c, where the crystal conducts best. With the transitions between bands, the lowest plasmon lies at 14.25 eV, where that polarisation's ε₁ rises through zero and ε₂, with the free electrons' part, is 1.0.", "For light polarised along c, the ε₂ of the transitions between bands is already over 1 at 0.3 eV, the lowest energy that is looked at, so no onset is given. A clear window, in which it stays under 1 just above the plasmon, is looked for only where the plasmon lies under 5 eV.", "At 633 nm, depending on the polarisation, it reflects 60% along a, 61% along b and 59% along c, a contrast of 3 points by the unrounded values.", "The absorption of a small sphere of it in water has no strong, clear peak between 0.5 and 5 eV, but rises to 67 μm² per μm³ by 5 eV. The sphere's plasmon needs ε₁ near −3.5 and a small ε₂.", "From 1.37 eV to 1.54 eV, ε₁ is negative for one polarisation and positive for another. But to count as hyperbolic it has to be larger in size than ε₂ in both, and no such range is 0.05 eV wide. Within that stretch it comes nearest at 1.44 eV, where ε is −2.4 + 33i along a, 1.3 + 31i along b and −3.8 + 26i along c."]}, "run_times": {"this_property": ["r²SCAN+rVV10 single point with independent-particle optics (13 atoms, 180 k-points, 90-point k-mesh for the optics, 211 bands, k·p interpolation between the k-points): 81 s on 16 vCPUs (Intel Xeon)."]}}